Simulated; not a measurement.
{"formula": "Sr3InO", "space_group": "Pm-3m", "property": "surface energy and work function", "of": {"face": "(1 0 0)", "terminations": ["Sr2O, with SrIn at 2.54 Å beneath it as cut", "SrIn, with Sr2O at 2.56 Å beneath it as cut"]}, "method": {"name": "r²SCAN+rVV10 on a slab", "program": "dft", "known_error": "In our r²SCAN tests on four faces of Fe and Ni, work functions were 0.25 to 1.0 eV too low, and Fe's mean surface energy matched measurement; other magnets' are untested."}, "notes": ["The slab was started in the crystal's magnetic order, and no other was tried at the face.", "The surface stress is rough: in our test on one face of a metal, it went from 0.8 to 1.9 N/m with the mesh and the thickness.", "The cut breaks 14.7 Sr–In (3.64 Å) and 3.7 Sr–O (2.54 Å) bonds per nm², for the two new faces together.", "The slab's two sides differ, so its energy and stress are their means, and any pair of numbers is in the order of the terminations.", "The slab is bare and stoichiometric. A learned potential (PET-OMat) chose its cut and starting positions, from which r²SCAN+rVV10 relaxed it, with its middle held. A reconstruction may have been missed, and no other thickness was tried.", "The remaining notes are on the crystal's structure and ground state.", "r²SCAN+rVV10 can give a metal moments that are too large, or that the real one lacks, and can choose the wrong order."], "caution": "The crystal's structure or ground state is in some doubt; see the notes after the results.", "values": {"mean_surface_energy_J_per_m2": 0.73, "work_function_eV": [2.61, 2.91], "mean_tensile_surface_stress_averaged_over_directions_N_per_m": 0.9, "outer_atoms_move_out_from_slab_middle_A": [{"Sr": 0.03, "O": -0.09}, {"Sr": 0.04, "In": -0.34}]}, "structure": {"cell": {"a": 5.178}, "sites": [["Sr", "3c", 0, 0.5, 0.5], ["In", "1a", 0, 0, 0], ["O", "1b", 0.5, 0.5, 0.5]], "relaxed_in": "r²SCAN+rVV10", "starting_structure": "a calculated one, made by putting other elements into a structure from the Materials Project or the Crystallography Open Database and relaxing it with the learned potential PET-OMat", "slab": {"atoms": 20, "thickness_A": 20.4, "surface_cell": {"a": 5.22, "b": 5.22, "gamma": 90.0}}}, "ground_state": {"method": "r²SCAN+rVV10", "program": "dft", "energy_above_hull_meV_per_atom": 0, "magnetic_order": "antiferromagnetic"}, "notes_on_the_results": {"notes": ["Another cut of this face gives 0.73 J/m², as the mean of its two sides.", "The remaining notes are on the crystal's structure and ground state.", "In its magnetic order, a distortion strains the crystal by up to 1.6% and shifts atoms by up to 0.01 Å, which is averaged out in the structure that is given."]}, "run_times": {"this_property": ["The learned potential PET-OMat, first guess at the structure, which DFT may not use (20 atoms): 6 s on 4 vCPUs (Intel Xeon).", "The learned potential PET-OMat, screening and relaxations of candidate slabs, 4 runs: from 48 s (at most 96 atoms, 1 face) to 3.7 min (at most 142 atoms, 2 faces) on 16 vCPUs (AMD EPYC), summing to 7.1 min.", "r²SCAN+rVV10 relaxation in a fixed cell, 5 runs (spin-polarised, cell with vacuum): from 55 s (20 atoms, 49 k-points, 5 steps) to 12 min (80 atoms, 10 k-points, 7 steps) on 16 vCPUs (AMD EPYC), summing to 20 min.", "r²SCAN+rVV10 relaxation in a fixed cell (80 atoms, 10 k-points, spin-polarised, cell with vacuum, 10 steps): 18 min on 32 vCPUs (AMD EPYC).", "r²SCAN+rVV10 single point, 9 runs (spin-polarised): from 48 s (20 atoms, 484 k-points) to 24 min (80 atoms, 24 k-points, cell with vacuum) on 16 vCPUs (AMD EPYC), summing to 59 min.", "Together these used 32 vCPU-hours.", "These runs were for 6 cuts of its faces together."]}}